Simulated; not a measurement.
{"series": "a molecule that passivates one dangling bond and frees an H atom (at H116, a dangling bond on Ge, backed by three Ge) in a stack of Al₂O₃ on Ge(001), by the molecule", "what_changes": "the molecule", "about": "These values are gathered from the members' own records, and the series may have further members that aren't given here. A pair of members is compared in the methods that have both. The methods disagree on it if two put it in opposite orders, each by more than any stated margin, and it's otherwise too close to tell if one is within that margin. Signs are counted likewise. A percentage is null where the mean size is within the margin. Agreement between methods doesn't show that they're right.", "quantities": [{"quantity": "the barrier from the start, in eV", "methods_and_checks": ["Plane-wave PAW DFT, with waves that fade out about a cutoff of 510 eV and end at 561, the one k-point (¼, ¼, ¼) and 0.01 eV of Gaussian smearing. A learned potential proposed each route, and r²SCAN and HSE06 each relaxed its ends and its elastic band, unless a member's note says otherwise. The other hybrids are single points on HSE06's path, and the other functionals on r²SCAN's. Each member has its own lowest route, so the partner atoms can differ, as well as what the series changes. A route has a start and an end. Each is this route's own local minimum, with the reactants or the products side by side, and their lowest form can lie well under it. A site alone was relaxed once from the clean stack's structure, with no search for lower forms. Against 10 measured activation energies of H₂'s reaction with dangling bonds and of the H's loss, with zero-point terms, HSE06 was 0.35 eV off on average (16% of their size). That missed our marks, but beat predicting no change between like cases. The others' mean misses were: HISS 0.36 eV (17%), r²SCAN 0.39 eV (18%). At the Si and Ge of a channel, its barriers counted from H₂ in the gas were on average 0.33 eV too low (21%), and its energies to free an H atom 0.48 eV too high (18%). Some of the measured barriers count from H₂ dissolved in the oxide, which could move that first error by 0.1 eV (6%) either way. Those are all in Si, SiGe, SiC or SiO₂, and no other material's, passivant's or step's energy was checked. "], "members": [{"member": "HF", "note": "In HSE06 the molecule starts bonded to O219, 0.54 eV under the separated parts, so the barrier from the start includes freeing it from there. In HSE06 and r²SCAN the start reacted as it relaxed, so it was relaxed again with Ge6–F243 held apart, at about a learned potential's distance. It is no minimum, and energies that count from it depend on that distance. In HSE06 and r²SCAN the H that is given off ends bonded to Ge16, and not as a free atom. In HSE06 the path from the end has to climb at least 0.73 eV out of a well past the top, which is more than its barrier. So no rate is given that way. In HSE06 the path passes a well of at least 0.73 eV, so it is more than one step, and only one of its tops was climbed. In r²SCAN the path from the end has to climb at least 0.59 eV out of a well past the top, which is more than its barrier. So no rate is given that way. In r²SCAN the path passes a well of at least 0.59 eV, so it is more than one step, and only one of its tops was climbed. In r²SCAN the path dips at least 0.06 eV under its start on that side of the top, so the barrier from that dip is higher. In r²SCAN another route's end, with the products placed otherwise, lies 0.74 eV under this one's, so the barrier from there is that much higher.", "HSE06": 1.98, "HISS": 2.13, "LC-ωPBE": 2.2, "r²SCAN": 1.78, "r²SCAN+rVV10": 1.76, "RPBE": 1.68}, {"member": "H₂", "note": "In HSE06 and r²SCAN the H that is given off ends bonded to Ge7, and not as a free atom. In HSE06 and r²SCAN the program warned that an end may lie above its minimum, which would make the barrier from it too low.", "HSE06": 1.42, "HISS": 1.37, "LC-ωPBE": 1.27, "r²SCAN": 1.4, "r²SCAN+rVV10": 1.39, "RPBE": 1.59}, {"member": "H₂O", "note": "In HSE06 and r²SCAN the step between the relaxed ends differs from its name, as Ge6–O243 is bonded at both ends. In HSE06 and r²SCAN the H that is given off ends bonded to O219, and not as a free atom. In r²SCAN the start lies under 0.03 eV below the top, and so is hardly a minimum.", "HSE06": 0.03, "HISS": 0.09, "LC-ωPBE": 0.2, "r²SCAN": 0.0, "r²SCAN+rVV10": 0.0}], "agreement": {"margin": 0.05, "all methods": {"on_each_member's_sign": {"agree": 2, "disagree": 0, "too_close_to_tell": 1}, "on_each_pair's_order": {"agree": 3, "disagree": 0}}, "HISS against HSE06": {"on_each_member's_sign": {"agree": 2, "disagree": 0, "too_close_to_tell": 1}, "on_each_pair's_order": {"agree": 3, "disagree": 0}, "mean_difference": 0.0533, "mean_absolute_difference_as_percent_of_the_mean_size": 7.6, "mean_absolute_difference_in_changes_between_members_as_percent_of_their_mean_size": 10.3}, "LC-ωPBE against HSE06": {"on_each_member's_sign": {"agree": 2, "disagree": 0, "too_close_to_tell": 1}, "on_each_pair's_order": {"agree": 3, "disagree": 0}, "mean_difference": 0.08, "mean_absolute_difference_as_percent_of_the_mean_size": 15.7, "mean_absolute_difference_in_changes_between_members_as_percent_of_their_mean_size": 19.0}, "r²SCAN against HSE06": {"on_each_member's_sign": {"agree": 2, "disagree": 0, "too_close_to_tell": 1}, "on_each_pair's_order": {"agree": 3, "disagree": 0}, "mean_difference": -0.0833, "mean_absolute_difference_as_percent_of_the_mean_size": 7.3, "mean_absolute_difference_in_changes_between_members_as_percent_of_their_mean_size": 9.2}, "r²SCAN+rVV10 against HSE06": {"on_each_member's_sign": {"agree": 2, "disagree": 0, "too_close_to_tell": 1}, "on_each_pair's_order": {"agree": 3, "disagree": 0}, "mean_difference": -0.0933, "mean_absolute_difference_as_percent_of_the_mean_size": 8.2, "mean_absolute_difference_in_changes_between_members_as_percent_of_their_mean_size": 9.7}, "RPBE against HSE06": {"on_each_member's_sign": {"agree": 2, "disagree": 0}, "on_each_pair's_order": {"agree": 1, "disagree": 0}, "mean_difference": -0.065, "mean_absolute_difference_as_percent_of_the_mean_size": 13.8, "mean_absolute_difference_in_changes_between_members_as_percent_of_their_mean_size": 83.9}}}, {"quantity": "the top's height over the separated reactants, with the site neutral, any molecule in the gas and any carrier at the band edge of Ge, in eV", "methods_and_checks": ["Plane-wave PAW DFT, with waves that fade out about a cutoff of 510 eV and end at 561, the one k-point (¼, ¼, ¼) and 0.01 eV of Gaussian smearing. A learned potential proposed each route, and r²SCAN and HSE06 each relaxed its ends and its elastic band, unless a member's note says otherwise. The other hybrids are single points on HSE06's path, and the other functionals on r²SCAN's. Each member has its own lowest route, so the partner atoms can differ, as well as what the series changes. A route has a start and an end. Each is this route's own local minimum, with the reactants or the products side by side, and their lowest form can lie well under it. A site alone was relaxed once from the clean stack's structure, with no search for lower forms. Against 10 measured activation energies of H₂'s reaction with dangling bonds and of the H's loss, with zero-point terms, HSE06 was 0.35 eV off on average (16% of their size). That missed our marks, but beat predicting no change between like cases. The others' mean misses were: HISS 0.36 eV (17%), r²SCAN 0.39 eV (18%). At the Si and Ge of a channel, its barriers counted from H₂ in the gas were on average 0.33 eV too low (21%), and its energies to free an H atom 0.48 eV too high (18%). Some of the measured barriers count from H₂ dissolved in the oxide, which could move that first error by 0.1 eV (6%) either way. Those are all in Si, SiGe, SiC or SiO₂, and no other material's, passivant's or step's energy was checked. "], "members": [{"member": "HF", "note": "In HSE06 the molecule starts bonded to O219, 0.54 eV under the separated parts, so the barrier from the start includes freeing it from there. In HSE06 and r²SCAN the start reacted as it relaxed, so it was relaxed again with Ge6–F243 held apart, at about a learned potential's distance. It is no minimum, and energies that count from it depend on that distance. In HSE06 and r²SCAN the H that is given off ends bonded to Ge16, and not as a free atom. In HSE06 the path from the end has to climb at least 0.73 eV out of a well past the top, which is more than its barrier. So no rate is given that way. In HSE06 the path passes a well of at least 0.73 eV, so it is more than one step, and only one of its tops was climbed. In r²SCAN the path from the end has to climb at least 0.59 eV out of a well past the top, which is more than its barrier. So no rate is given that way. In r²SCAN the path passes a well of at least 0.59 eV, so it is more than one step, and only one of its tops was climbed. In r²SCAN the path dips at least 0.06 eV under its start on that side of the top, so the barrier from that dip is higher. In r²SCAN another route's end, with the products placed otherwise, lies 0.74 eV under this one's, so the barrier from there is that much higher.", "HSE06": 1.44, "HISS": 1.54, "LC-ωPBE": 1.62, "r²SCAN": 1.05, "r²SCAN+rVV10": 0.86, "RPBE": 1.52}, {"member": "H₂", "note": "In HSE06 and r²SCAN the H that is given off ends bonded to Ge7, and not as a free atom. In HSE06 and r²SCAN the program warned that an end may lie above its minimum, which would make the barrier from it too low.", "HSE06": 1.65, "HISS": 1.54, "LC-ωPBE": 1.43, "r²SCAN": 1.58, "r²SCAN+rVV10": 1.46, "RPBE": 2.12}, {"member": "H₂O", "note": "In HSE06 and r²SCAN the step between the relaxed ends differs from its name, as Ge6–O243 is bonded at both ends. In HSE06 and r²SCAN the H that is given off ends bonded to O219, and not as a free atom. In r²SCAN the start lies under 0.03 eV below the top, and so is hardly a minimum.", "HSE06": -0.22, "HISS": -0.18, "LC-ωPBE": 0.01, "r²SCAN": -0.48, "r²SCAN+rVV10": -0.71}], "agreement": {"margin": 0.05, "all methods": {"on_each_member's_sign": {"agree": 2, "disagree": 0, "too_close_to_tell": 1}, "on_each_pair's_order": {"agree": 2, "disagree": 1}}, "HISS against HSE06": {"on_each_member's_sign": {"agree": 3, "disagree": 0}, "on_each_pair's_order": {"agree": 2, "disagree": 0, "too_close_to_tell": 1}, "mean_difference": 0.01, "mean_absolute_difference_as_percent_of_the_mean_size": 7.6, "mean_absolute_difference_in_changes_between_members_as_percent_of_their_mean_size": 11.2}, "LC-ωPBE against HSE06": {"on_each_member's_sign": {"agree": 2, "disagree": 0, "too_close_to_tell": 1}, "on_each_pair's_order": {"agree": 2, "disagree": 1}, "mean_difference": 0.0633, "mean_absolute_difference_as_percent_of_the_mean_size": 19.0, "mean_absolute_difference_in_changes_between_members_as_percent_of_their_mean_size": 24.1}, "r²SCAN against HSE06": {"on_each_member's_sign": {"agree": 3, "disagree": 0}, "on_each_pair's_order": {"agree": 3, "disagree": 0}, "mean_difference": -0.24, "mean_absolute_difference_as_percent_of_the_mean_size": 21.8, "mean_absolute_difference_in_changes_between_members_as_percent_of_their_mean_size": 17.1}, "r²SCAN+rVV10 against HSE06": {"on_each_member's_sign": {"agree": 3, "disagree": 0}, "on_each_pair's_order": {"agree": 3, "disagree": 0}, "mean_difference": -0.42, "mean_absolute_difference_as_percent_of_the_mean_size": 38.1, "mean_absolute_difference_in_changes_between_members_as_percent_of_their_mean_size": 20.9}, "RPBE against HSE06": {"on_each_member's_sign": {"agree": 2, "disagree": 0}, "on_each_pair's_order": {"agree": 1, "disagree": 0}, "mean_difference": 0.275, "mean_absolute_difference_as_percent_of_the_mean_size": 17.8, "mean_absolute_difference_in_changes_between_members_as_percent_of_their_mean_size": 185.7}}}]}